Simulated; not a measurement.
{"formula": "Ba2CdUO6", "space_group": "C2/m", "property": "band gap", "method": {"name": "HSE06, without phonons or spin–orbit coupling, but for the values that name the coupling", "program": "dft", "known_error": "In our three tests on gaps that end in an empty f level, HSE06 without spin–orbit coupling lay 0 to 1.1 eV above the measured optical gap."}, "notes": ["The change that spin–orbit coupling makes to the gap is from HSE06 made self-consistent with it.", "Coordinates of k are in the reciprocal axes of the conventional cell."], "values": {"band_gap_eV": 3.64, "gap_type": "direct", "valence_top_at": "zone-boundary point k = (0.5, 0.5, 0)", "conduction_bottom_at": "zone-boundary point k = (0.5, 0.5, 0)", "least_direct_gap_eV": 3.64, "band_gap_with_spin_orbit_eV": 3.35, "gap_type_with_spin_orbit": "indirect, but nearly direct", "least_direct_gap_with_spin_orbit_eV": 3.36}, "structure": {"cell": {"a": 10.574, "b": 6.078, "c": 6.162, "beta": 125.62}, "sites": [["Ba", "4i", 0.251, 0, 0.7455], ["Cd", "2a", 0, 0, 0], ["U", "2d", 0, 0.5, 0.5], ["O", "4i", 0.2635, 0, 0.1942], ["O", "8j", 0.0376, 0.2609, 0.3011]], "relaxed_in": "r²SCAN", "starting_structure": "a calculated one from the Alexandria database"}, "ground_state": {"method": "r²SCAN", "program": "dft", "energy_above_hull_meV_per_atom": 0, "band_gap_eV": 2.03, "band_gap_with_spin_orbit_eV": 1.75, "magnetic_order": "none"}, "notes_on_the_results": {"notes": ["The conduction bands are as low at the zone-boundary point k = (0.5, 0.5, −0.5), to within 0.01 eV."]}, "run_times": {"this_property": ["HSE06 single point with band energies, 2 runs (10 atoms): 22 s (3×3×3 k-mesh, bands at 2 k-points) and 84 s (4×4×4 k-mesh, bands at 3 k-points) on 16 vCPUs (Intel Xeon).", "HSE06+SOC single point with band energies (10 atoms, 3×3×3 k-mesh, bands at 2 k-points): 1.7 min on 16 vCPUs (Intel Xeon).", "Together these used 55 vCPU-minutes."]}}